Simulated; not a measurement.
{"formula": "ScZnSn2", "space_group": "P4/mmm", "property": "orbital make-up of the electronic states", "method": {"name": "r²SCAN, with Löwdin's projections of the states", "program": "our DFT code", "known_error": "In our tests on 61 crystals, our DFT code and VASP agreed within 0.05 eV on a centre and 1 point on a share nine times in ten, but another choice of orbitals often changes a share by 10 to 60% of itself, and typically moves a centre by 0.1 eV, or by 0.3 for an early metal's d and 0.7 for a metal's p."}, "notes": ["Our DFT code projects the states on free atoms' orbitals, made orthogonal by Löwdin's method, and our own script averages over energy, so counts and shares are approximate.", "A shell's centre is the mean energy of the middle 80% of its filled states, over all its element's atoms, and its marks are the means around their 10% and 90% points. Its count includes its share of the bonds, so a formally empty shell has one too.", "In our tests against measurement (in arXiv:1505.05245 and arXiv:2007.11150), r²SCAN put the d states of Zn and Cd 1.6 to 3.2 eV too high.", "Energies are from the Fermi level, and states are counted down to −17 eV. A shell may have gaps between its marks, so its centre is a mean and needn't be a level. Weight in a distant band can pull a mark far out, and the centre too.", "Densities of states are of both spins, and are converged to about 5%, except beside narrow peaks and in dips. Those at the Fermi level are averaged over about 0.1 eV, so beside a steep edge they take in its tail.", "The rest of the states lies in shells that aren't named, such as most elements' outer s, or in no orbital, as between the atoms. Most metals' empty p shells aren't projected on, so their neighbours' counts and shares take in part of that weight.", "The d shell of Sc is wide enough to take in part of the neighbours' states, so its weight in the filled states and at the Fermi level can be too high.", "These states are calculated without spin–orbit coupling, which would split Sn 5p.", "The remaining notes are on the crystal's structure and ground state.", "r²SCAN puts grey tin, the reference for Sn, about 0.1 eV per atom too far below white tin, the metal (against the real difference in Mehl et al., arXiv:2010.07168). So a metal's formation energy can be about 0.1 eV too high for each Sn atom, as our fit to measured intermetallics also finds, with a wide scatter. That changes its energy above the hull only where elemental Sn is a competing phase."], "structure": {"cell": {"a": 4.51, "c": 4.168}, "sites": [["Sc", "1a", 0, 0, 0], ["Zn", "1c", 0.5, 0.5, 0], ["Sn", "2e", 0, 0.5, 0.5]], "relaxed_in": "r²SCAN", "starting_structure": "a calculated one from the Alexandria database"}, "values": {"filled_shells": {"Sc 3d": {"electrons_per_atom": 2.1, "centre_eV": -2.16, "lower_mark_eV": -6.2, "upper_mark_eV": -0.3}, "Zn 3d": {"electrons_per_atom": 10.0, "centre_eV": -7.69, "lower_mark_eV": -7.9, "upper_mark_eV": -7.4}, "Sn 5s": {"electrons_per_atom": 1.5, "centre_eV": -7.59, "lower_mark_eV": -10.3, "upper_mark_eV": -2.6}, "Sn 5p": {"electrons_per_atom": 3.0, "centre_eV": -3.5, "lower_mark_eV": -7.8, "upper_mark_eV": -0.9}}, "states_at_the_fermi_level_per_eV_per_atom": 0.43, "mean_states_per_eV_per_atom_in_ranges_from_the_fermi_level": {"−1.5 to 0 eV": 0.4, "−0.3 to 0 eV": 0.43, "0 to 0.3 eV": 0.43, "0 to 1.5 eV": 0.62}, "shares_at_the_fermi_level_percent": {"Sc 3d": 37, "Sn 5p": 35, "Sn 5s": 9, "the rest": 18}, "states_at_the_fermi_level_per_eV_per_atom_of_its_element": {"Sc 3d": 0.65, "Zn 3d": 0.006, "Sn 5s": 0.076, "Sn 5p": 0.31}}, "ground_state": {"method": "r²SCAN", "program": "our DFT code", "energy_above_hull_meV_per_atom": 94, "magnetic_order": "none"}, "notes_on_the_results": {"notes": ["Within 1.5 eV of the Fermi level the density of states, per eV and atom and averaged over about 0.1 eV, is highest (1.30) at the upper end of that range. Within 1.5 eV of the Fermi level it is lowest (0.34) at −1.35 eV.", "The remaining notes are on the crystal's structure and ground state.", "Another structure of this formula, one built by analogy in space group P4/nmm, lies 67 meV per atom below the crystal."]}, "run_times": {"this_property": ["Our DFT code, r²SCAN single point with density of states (4 atoms, 576 k-points, 3,600-point k-mesh for the density of states): 21 s on 4 vCPUs (AMD EPYC)."]}}